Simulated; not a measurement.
{"step": "SiH4* → SiH3* + H*", "covered_by": "Si*, 14 in the cell, or 13.4 a nm²", "face": "δ-Ni₂Si(100)", "about": "Part of a network of reactions for the thermal atomic layer deposition of Ni2Si on itself. The slab was cut from the crystal at rev-vdW-DF2's lattice (a = 5.016, b = 3.715, c = 7.040 Å), and is 6.9 Å thick, with its lowest 44% of atoms held and Ni outermost. In rev-vdW-DF2 it had the lowest surface energy, by only 1 to 3%, of 57 endings of 9 low-index faces that aren't polar, each in its smallest cell, at chemical potentials midway between those of the film's equilibria with its two neighbouring solids. In rev-vdW-DF2's tests of this slab with Cl, CO and an adatom, a finer k-mesh than the energies' moved an energy of adsorption by up to 0.007 eV (0.5%), a wider cell (where the site was the same) by 0.009 eV (0.7%), and more held layers by 0.07 eV (5.0%), where the percentages are of those energies' mean size. The film is taken to be this form of the crystal, though it may grow in another, or be amorphous.", "method": "Plane-wave PAW DFT in our DFT code. rev-vdW-DF2 made the structures and vibrations, from starts that learned potentials proposed, and r²SCAN+rVV10, optB88-vdW and RPBE are single points on those structures. optB88-vdW is close kin to rev-vdW-DF2, so their agreement shows little. RPBE has no dispersion, so it binds large fragments too weakly, to the slab and to each other. A star marks what is adsorbed. Energies are electronic, with no zero-point energy unless they say so. PET-MAD ran with D3 dispersion. The slab is Ni48Si24, with its lowest 32 atoms held, in a cell of 1.05 nm² by 25 Å, with a dipole correction. Its k-mesh is 2×2 shifted for structures and 3×3 for energies, which are extrapolated from a Gaussian smearing of 0.2 eV. Each energy had a search for lower electronic states. rev-vdW-DF2's also tested for a magnet, and the other methods have spin only where it found one. In a bond or a structure the slab's atoms are marked (s) and the layer's (l), and z is from the slab's highest atom under the layer alone. Atoms count as bonded within 1.22 times the sum of their covalent radii plus 0.1 Å, and hollows of different stacking aren't told apart. Wavenumbers are with the slab held still, so by the reduced mass the stretch of a bond to one of its atoms is too low, by up to about half where that atom is much the lighter. The layer is held still too, so the stretch of a heavy atom's bond to one of its light atoms can be several times too low. The layer serves as the surface. Its atoms stay near their places in the lowest arrangement found in which all touch the slab, and none of the slab's moves by over about 1.8 Å. Each energy is taken against that layer alone. Whatever the equation names is added to the whole layer. Whether such a layer would form, or last at a process's temperature, isn't tested here. Each reactant and product is at its lowest found, in a cell of its own with the whole layer. But SiH4* was sought by landing the free molecule, so a lower form may lie behind a barrier. A path may pass through such a form, and the values still count from the given one.", "the_layer_alone_in_rev-vdW-DF2": {"copies_by_their_bonds": {"Si to 2 Ni": 4, "Si to 3 Ni and 2 Si": 4, "Si to 2 Ni and 1 Si": 2, "Si to 3 Ni and 1 Si": 2, "Si to 1 Ni": 2}, "contacts_of_bonding_length_between_copies": {"Si–Si": 18}}, "search": "The learned potential PET-MAD began 18 scans and 40 guesses with the bonds half made, and refined the lowest. DFT tried 2 of its lowest paths, and a lower one may exist. Moves between sites are taken to be faster than the step.", "known_errors": ["Against 15 barriers of small molecules on Ru, Rh, Ir and NiAl, derived from measurements (three are those of functionals that match molecular beams, one of them RPBE), the mean absolute error was 0.41 eV (46% of the mean size) in rev-vdW-DF2, 0.50 (55%) in r²SCAN+rVV10, 0.35 (39%) in optB88-vdW and 0.16 (18%) in RPBE. On average rev-vdW-DF2 put the 7 from the gas 0.56 eV (77%) too low, the 5 splittings on the surface 0.29 eV (31%) too low and the 3 recombinations 0.28 eV (22%) too high. In rev-vdW-DF2, 29 differences between them of over 0.2 eV (0.87 on average) were 58% off, and 86% had the right sign. So rev-vdW-DF2 missed our pass mark (0.2 eV and 25%, with differences under 50% off and 85% right in sign). RPBE met it. Trends between faces are barely tested. No measured case had a halogen, a precursor or a large ligand, or was on Mo or a silicide.", "That check is of clean faces. Among spectators only two values were checked, water's binding among O on Ru and CO's barrier to burning among O on Rh (with 0.44 of a layer, against the measured 0.5), and the mean absolute error was 0.18 eV (20% of the mean size) in rev-vdW-DF2, 0.33 (37%) in r²SCAN+rVV10, 0.18 (21%) in optB88-vdW and 0.27 (30%) in RPBE. These are too few for a pass.", "A lower arrangement may exist. A fragment that is no step's reactant has seldom had such a start.", "Of 161 random states and tops on covered faces, a search twice as long from another seed found one lower by over 0.1 eV for 29 (18%), by 1.12 eV at most, and only a higher one for 25. It found one for 1 of the 2 that had none.", "In 14 random cases with no spin in the narrower cells, VASP's r²SCAN+rVV10 gave the saddles' heights over their two ends within 0.008 eV of this program's on average (1.0% of their mean size), and 0.04 eV at worst."], "outcome": "The top is a saddle that was converged on DFT's forces, with a negative curvature along its mode. DFT relaxations from its two sides gave the structures before and after it. Those could stop at 0.05 eV/Å, so either may be a shelf and no true minimum.", "top_above_the_reactants_eV": {"covered": {"rev-vdW-DF2": 0.59, "r²SCAN+rVV10": 0.43, "optB88-vdW": 0.72, "RPBE": 0.68, "range": "0.29 eV, 48% of their mean size (0.29 eV without RPBE)"}, "clean": {"rev-vdW-DF2": 0.1, "r²SCAN+rVV10": 0.15, "optB88-vdW": 0.09, "RPBE": 0.02}}, "top_above_the_free_molecule_eV": {"covered": {"rev-vdW-DF2": 0.3, "r²SCAN+rVV10": 0.14, "optB88-vdW": 0.38, "RPBE": 0.83, "range": "0.69 eV, 167% of their mean size (0.24 eV without RPBE)", "signs": "agree"}, "clean": {"rev-vdW-DF2": -1.6, "r²SCAN+rVV10": -1.86, "optB88-vdW": -1.46, "RPBE": -1.08}}, "top_above_the_products_eV": {"covered": {"rev-vdW-DF2": 1.87, "r²SCAN+rVV10": 2.26, "optB88-vdW": 1.87, "RPBE": 2.03, "range": "0.39 eV, 19% of their mean size (0.39 eV without RPBE)"}, "clean": {"rev-vdW-DF2": 0.55, "r²SCAN+rVV10": 0.67, "optB88-vdW": 0.39, "RPBE": 0.4}}, "reaction_energy_eV": {"covered": {"rev-vdW-DF2": -1.28, "r²SCAN+rVV10": -1.83, "optB88-vdW": -1.16, "RPBE": -1.34, "range": "0.67 eV, 48% of their mean size (0.67 eV without RPBE)", "signs": "agree"}, "clean": {"rev-vdW-DF2": -0.44, "r²SCAN+rVV10": -0.53, "optB88-vdW": -0.3, "RPBE": -0.38}}, "rise_of_the_top_from_the_clean_face_eV": {"rev-vdW-DF2": 1.9, "r²SCAN+rVV10": 2.0, "optB88-vdW": 1.83, "RPBE": 1.91, "range": "0.17 eV, 9% of their mean size (0.17 eV without RPBE)", "signs": "agree"}, "rates": {"about": "By transition-state theory, at kT/h over the highest in free energy of the top and the two sides, with no tunnelling, diffusion or count of equivalent paths. Where two fragments meet, a constant is per site, and is to be multiplied by both coverages. The adsorbate's atoms vibrate harmonically on a rigid slab, with imaginary modes and those under 50 cm⁻¹ raised to that, which understates the entropy of what is loosely bound. They leave out the layer's own vibrations and the entropy of its arrangements.", "°C": [200, 300, 400], "forward": {"rev-vdW-DF2_zero_point_change_to_the_top_eV": -0.07, "rev-vdW-DF2_prefactor_over_the_top_at_300_°C_per_s": "2.4e+11", "log10_rate_constant_per_s": {"rev-vdW-DF2": [5.8, 6.7, 7.4], "r²SCAN+rVV10": [7.5, 8.2, 8.7], "optB88-vdW": [4.4, 5.6, 6.5], "RPBE": [4.8, 6.0, 6.8], "range": [3.1, 2.6, 2.2], "range_without_RPBE": [3.1, 2.6, 2.2]}}, "backward": {"rev-vdW-DF2_zero_point_change_to_the_top_eV": -0.07, "rev-vdW-DF2_prefactor_over_the_top_at_300_°C_per_s": "6.0e+12", "log10_rate_constant_per_s": {"rev-vdW-DF2": [-6.4, -3.1, -0.7], "r²SCAN+rVV10": [-10.6, -6.5, -3.6], "optB88-vdW": [-6.5, -3.1, -0.7], "RPBE": [-8.1, -4.4, -1.8], "range": [4.2, 3.4, 2.9], "range_without_RPBE": [4.2, 3.4, 2.9]}}, "from_the_gas": {"about": "Of an ideal gas that is trapped at every collision, and then either leaves or takes this step, on 15 sites a nm².", "collisions_per_site_and_s_at_10_Pa": [14000.0, 13000.0, 12000.0], "log10_chance_per_collision": {"rev-vdW-DF2": [-5.3, -4.7, -4.2], "r²SCAN+rVV10": [-3.6, -3.2, -3.0], "optB88-vdW": [-6.1, -5.3, -4.8], "RPBE": [-10.9, -9.3, -8.1], "range": [7.3, 6.1, 5.1], "range_without_RPBE": [2.5, 2.1, 1.8]}}}, "in_rev-vdW-DF2": {"apart": {"SiH4*": "no bond to the slab", "H*": "H to 1 Si", "SiH3*": "Si to 1 Si"}, "along_the_path": {"before": {"eV_against_the_top_on_the_structures_mesh": -0.59, "parting_Si1–H3_Å": 1.5, "bonded": "no bond to the slab"}, "top": {"eV_against_the_top_on_the_structures_mesh": 0.0, "parting_Si1–H3_Å": 1.78, "bonded": "H to 1 Si"}, "after": {"eV_against_the_top_on_the_structures_mesh": -0.9, "parting_Si1–H3_Å": 3.14, "bonded": "Si to 1 Si; H to 1 Si"}}, "at_the_top": {"bonds_to_the_slab_Å": {"H3–Si(l)": [1.63]}, "own_bonds_Å": {"Si1–H2": 1.5, "Si1–H3": 1.78, "Si1–H4": 1.5, "Si1–H5": 1.49}, "bader_charge_e": -0.3, "bader_charges_e": {"Si1": 2.22, "H2": -0.64, "H3": -0.62, "H4": -0.63, "H5": -0.64}, "work_function_eV": {"the_layer_alone": 4.92, "with_it": 4.61}, "wavenumbers_cm-1": "350i 68 103 160 256 355 611 650 765 861 933 1505 2099 2123 2146", "structure_Å": "Si1 0.00 0.00 3.42; H2 -0.68 1.32 3.57; H3 -0.63 -1.55 2.82; H4 -0.04 -0.67 4.76; H5 1.42 0.12 2.98; Si(l) -1.46 -1.85 1.45"}}, "notes": ["SiH4* is bound differently on the clean face (Si to 2 Ni; H to 1 Ni (×2)), so the two faces' values are of unlike states.", "SiH4* is taken as it lands from the gas, with no full bond from its Si to the slab. A form with one may be much lower, and may be the one in which it lands on another face.", "The two faces' tops are bound in unlike ways, so their difference includes a change of path.", "In RPBE the reactant lies above the free molecule at this structure, so barriers and rates from that state mean little there."], "notes_on_the_results": {"doubts": ["H* moves an atom of the slab or the layer by 0.86 Å, so it doesn't simply lie on the face as that was cut.", "SiH3* moves an atom of the slab or the layer by 0.84 Å, so it doesn't simply lie on the face as that was cut.", "The top moves an atom of the slab or the layer by 0.77 Å, so it doesn't simply lie on the face as that was cut."]}, "run_times": ["a search for a fragment's layers with the learned potential PET-MAD (97 atoms): 3,870 s on 16 vCPUs (AMD EPYC).", "anneals by molecular dynamics, and relaxations with a learned potential, and not DFT (86 atoms): 100 s on one shared H100.", "relaxations with a learned potential, and not DFT (86 atoms): 1 s on one shared H100.", "rev-vdW-DF2 relaxation of a slab in our DFT code, 5 runs (86 atoms): 56 to 94 s each on 16 vCPUs (AMD EPYC, Intel Xeon).", "rev-vdW-DF2 single point on a slab in our DFT code, with a search for lower electronic states, 4 runs (86 to 91 atoms): 45 to 583 s each on 16 vCPUs (AMD EPYC, Intel Xeon).", "a search for a fragment's poses with the learned potential PET-MAD (91 atoms): 284 s on 16 vCPUs (AMD EPYC).", "a search for a step's saddles with the learned potential PET-MAD (91 atoms): 1,193 s on 16 vCPUs (AMD EPYC).", "rev-vdW-DF2 search for a saddle and its ends in our DFT code, with the learned potential PET-MAD choosing the steps (91 atoms): 1,718 s on 16 vCPUs (Intel Xeon).", "r²SCAN+rVV10 single point on a slab in our DFT code, with a search for lower electronic states, 2 runs (86 to 91 atoms): 115 to 238 s each on 16 vCPUs (AMD EPYC, Intel Xeon).", "optB88-vdW single point on a slab in our DFT code, with a search for lower electronic states, 2 runs (86 to 91 atoms): 66 to 69 s each on 16 vCPUs (AMD EPYC, Intel Xeon).", "RPBE single point on a slab in our DFT code, with a search for lower electronic states, 2 runs (86 to 91 atoms): 35 to 58 s each on 16 vCPUs (AMD EPYC).", "rev-vdW-DF2 force constants of an adsorbate by finite differences in our DFT code (91 atoms): 347 s on 16 vCPUs (AMD EPYC)."]}